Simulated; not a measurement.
{"formula": "Ba4BiOTe", "space_group": "Cmcm", "property": "Bader charges", "method": {"name": "r²SCAN+rVV10, with Bader's analysis of the density", "program": "our DFT code", "known_error": "In our tests on over 100 crystals, our DFT code's and VASP's mean charges of an element differed by 0.01 e in the median, and by about 0.3 e at most, in perchlorates, where our DFT code's match a calculation with all the electrons."}, "notes": ["Sites are numbered by element in the order of the structure's list, and are given only where an element's atoms differ by 0.05 e or more.", "A Bader charge is not an oxidation state: in a salt it's usually smaller, and in an alloy it also counts how the atoms share the space.", "Our own script averages the atoms' charges, and gives any maximum of the density on a bond between two like atoms of a non-metal or metalloid to those atoms.", "Electrons between the atoms, as in an electride, count as an atom's unless the density has a maximum there.", "The values leave out spin–orbit coupling."], "values": {"mean_charges_e": {"Ba": 1.24, "Bi": -1.92, "O": -1.48, "Te": -1.54}, "charges_of_unlike_sites_e": {"Ba1": 1.2, "Ba2": 1.33, "Ba3": 1.21}, "mean_basin_volumes_Å3": {"Ba": 30.5, "Bi": 59.4, "O": 17.0, "Te": 55.4}}, "structure": {"cell": {"a": 7.333, "b": 19.027, "c": 7.269}, "sites": [["Ba", "4c", 0, 0.0682, 0.25], ["Ba", "4c", 0, 0.4154, 0.25], ["Ba", "8d", 0.25, 0.25, 0], ["Bi", "4c", 0, 0.8875, 0.25], ["O", "4c", 0, 0.2795, 0.25], ["Te", "4c", 0, 0.6125, 0.25]], "relaxed_in": "r²SCAN+rVV10", "starting_structure": "a calculated one from the Alexandria database"}, "ground_state": {"method": "r²SCAN+rVV10", "program": "our DFT code", "energy_above_hull_meV_per_atom": 70, "magnetic_order": "none"}, "run_times": {"this_property": ["Our DFT code, r²SCAN+rVV10 single point with Bader charges (14 atoms, 200 k-points): 21 s on 16 vCPUs (AMD EPYC)."]}}